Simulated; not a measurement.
{"material": "amorphous As₁₃Se₈₇", "nominal_atomic_percent": {"As": 13.0, "Se": 87.0}, "how_its_cells_were_made": "A learned potential (a NEP) cooled 6 melts of about 100 atoms (starting temperature 1200 K) at 0.7 K/ps, under 0.3 GPa, and another, PET-MAD, annealed them. VASP, in r²SCAN+rVV10 without spin, then relaxed each glass's atoms and volume at 0 K. The melts were cooled under a load, which was chosen to bring six trial glasses near their measured densities. So fast a quench leaves more disorder than a real glass has, and the composition may really crystallise or unmix.", "cell": "Number 3 of 6. One cell's values scatter about the glass's.", "atoms_in_the_cell": {"As": 14, "Se": 90}, "structure": {"method": "A learned potential's quench, last relaxed in r²SCAN+rVV10 by our DFT code.", "cubic_cell_side_angstrom": 14.656, "positions_angstrom": {"As": [[6.82, 3.93, 11.98], [8.21, 3.42, 8.55], [8.99, 4.08, 0.22], [0.69, 11.58, 0.88], [5.07, 2.36, 7.47], [1.81, 14.62, 13.85], [3.22, 11.35, 4.35], [0.41, 8.89, 7.19], [0.58, 5.89, 9.69], [14.33, 6.22, 3.68], [9.6, 7.58, 12.32], [6.51, 11.44, 4.24], [12.39, 8.63, 9.88], [10.71, 4.37, 10.92]], "Se": [[4.3, 12.42, 11.35], [13.1, 4.69, 13.45], [8.31, 1.32, 4.38], [2.17, 12.42, 8.2], [13.1, 12.2, 7.76], [8.51, 11.03, 2.94], [4.9, 10.12, 3.1], [5.34, 5.78, 7.52], [7.73, 8.58, 0.85], [8.05, 3.63, 4.53], [5.48, 13.71, 3.86], [4.92, 2.73, 3.02], [10.65, 7.34, 8.66], [0.24, 2.79, 1.42], [3.58, 5.87, 5.84], [12.31, 0.33, 6.07], [5.83, 6.37, 3.04], [4.94, 14.17, 0.12], [7.43, 2.31, 0.93], [2.71, 2.68, 3.71], [8.04, 6.74, 2.43], [5.81, 7.74, 11.39], [1.34, 10.01, 3.62], [0.2, 13.92, 0.86], [9.56, 12.41, 4.64], [6.62, 12.36, 8.13], [8.98, 1.0, 2.06], [1.99, 2.3, 14.57], [12.73, 12.49, 12.94], [7.05, 11.25, 13.65], [13.46, 4.0, 4.16], [3.91, 7.31, 0.05], [8.58, 12.24, 11.9], [9.66, 2.87, 12.96], [12.98, 11.85, 3.57], [7.68, 5.21, 10.1], [1.97, 8.49, 5.36], [10.04, 2.36, 9.75], [5.31, 1.04, 13.09], [4.4, 8.82, 12.98], [13.81, 7.23, 11.17], [1.9, 6.28, 14.04], [2.49, 3.79, 5.82], [11.13, 8.53, 3.62], [4.12, 0.25, 6.87], [2.29, 0.1, 8.42], [13.92, 10.67, 13.66], [0.04, 14.12, 10.47], [0.52, 1.08, 12.18], [2.63, 7.12, 9.7], [2.22, 11.66, 12.14], [10.12, 4.51, 5.18], [8.57, 14.43, 12.35], [13.35, 1.75, 7.69], [13.43, 11.1, 9.71], [4.52, 4.86, 11.95], [1.76, 9.22, 9.2], [2.77, 11.24, 14.44], [11.2, 13.4, 3.35], [6.97, 12.96, 0.5], [9.84, 8.62, 14.54], [6.62, 1.73, 9.22], [14.53, 6.55, 7.52], [8.87, 11.52, 7.93], [11.07, 9.45, 11.69], [12.87, 2.82, 0.24], [11.42, 5.2, 8.53], [3.36, 13.32, 2.94], [11.37, 4.07, 3.15], [4.88, 4.69, 1.69], [12.72, 7.53, 5.0], [0.31, 7.76, 0.38], [12.81, 0.69, 9.67], [5.62, 10.43, 8.91], [7.35, 6.24, 6.54], [12.95, 3.57, 11.4], [0.57, 12.11, 6.54], [10.94, 12.57, 14.53], [10.11, 13.29, 8.75], [7.18, 8.66, 6.01], [7.85, 8.91, 11.29], [3.15, 3.32, 8.75], [12.33, 10.02, 2.25], [5.16, 9.29, 6.87], [10.47, 0.1, 13.96], [10.13, 0.19, 6.91], [4.13, 0.07, 11.16], [7.38, 5.51, 13.72], [13.36, 6.47, 1.49], [3.33, 3.05, 11.07]]}}, "density": {"method": "The volume that VASP's r²SCAN+rVV10 gave after the learned potential's quench.", "known_error": "It was about 4% under the measured density in 32 chalcogenide glasses and films.", "g_per_cm3": 4.3}, "thermal_conductivity": {"method": "Calculated by the harmonic theory of Allen and Feldman, in r²SCAN+rVV10 without spin, by our plane-wave PAW DFT code. That relaxed the cell's atoms again at its volume, to 0.003 eV/Å, and found its force constants by perturbation theory, at 300 eV and Γ. They were interpolated to 4×4×4 wavevectors. The long-ranged forces of the Born charges are left out in this cell, where the filled and empty levels at that k-point, which may be a defect's, lie within 0.5 eV, and the levels there are smeared by 0.05 eV. A mode's diffusivity sums its couplings to the others by the heat flux, and we gave that sum's delta function a Gaussian's standard deviation of 0.34 meV, which is four spacings of the lower half of the modes. The modes have Bose–Einstein statistics, and the structure is frozen at every temperature. Anharmonicity, the long free paths of sound waves, any electrons' heat and a film's interfaces are left out.", "known_error": "It usually reads low, and it failed its check on changes. For about 35 chalcogenide glasses and films at room temperature, it gave a median of about 0.75 of the measured value, and 0.6 to 1.15 for eight in ten. Most bulk selenides read about 0.7, as did Ge₂Sb₂Te₅, the best-measured film, while one laboratory's films and two Te-rich glasses mostly read high. It followed the changes among bulk Ge–Ga–Se glasses, but among like tellurides it did worse than assuming none. Other temperatures are unchecked, and many such glasses soften or crystallise below 600 K.", "at_300_k_w_per_m_k": 0.13, "along_x_y_and_z_at_300_k_w_per_m_k": [0.153, 0.126, 0.112], "by_temperature_w_per_m_k": {"100 K": 0.121, "150 K": 0.126, "200 K": 0.128, "250 K": 0.13, "300 K": 0.13, "400 K": 0.131, "500 K": 0.131, "600 K": 0.131}}, "run_times": ["r²SCAN+rVV10 relaxation, perturbation theory and Allen–Feldman sums in our DFT code (104 atoms): 1,388 s on 16 vCPUs (AMD EPYC)."]}